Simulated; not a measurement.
{"formula": "Hf4SnC2S", "space_group": "P-6m2", "property": "orbital make-up of the electronic states", "method": {"name": "r²SCAN, with Löwdin's projections of the states", "program": "our DFT code", "known_error": "In our tests on 61 crystals, our DFT code and VASP agreed within 0.05 eV on a centre and 1 point on a share nine times in ten, but another choice of orbitals often changes a share by 10 to 60% of itself, and typically moves a centre by 0.1 eV, or by 0.3 for an early metal's d and 0.7 for a metal's p."}, "notes": ["Our DFT code projects the states on free atoms' orbitals, made orthogonal by Löwdin's method, and our own script averages over energy, so counts and shares are approximate.", "A shell's centre is the mean energy of the middle 80% of its filled states, over all its element's atoms, and its marks are the means around their 10% and 90% points. Its count includes its share of the bonds, so a formally empty shell has one too.", "Energies are from the Fermi level, and states are counted down to −17 eV. A shell may have gaps between its marks, so its centre is a mean and needn't be a level. Weight in a distant band can pull a mark far out, and the centre too.", "Densities of states are of both spins, and are converged to about 5%, except beside narrow peaks and in dips. Those at the Fermi level are averaged over about 0.1 eV, so beside a steep edge they take in its tail.", "The rest of the states lies in shells that aren't named, such as most elements' outer s, or in no orbital, as between the atoms. Most metals' empty p shells aren't projected on, so their neighbours' counts and shares take in part of that weight.", "These states are calculated without spin–orbit coupling, which would split Hf 5d and Sn 5p."], "structure": {"cell": {"a": 3.349, "c": 13.253}, "sites": [["Hf", "2g", 0, 0, 0.3639], ["Hf", "2h", "1/3", "2/3", 0.1801], ["Sn", "1a", 0, 0, 0], ["C", "2i", "2/3", "1/3", 0.2719], ["S", "1d", "1/3", "2/3", 0.5]], "relaxed_in": "r²SCAN", "starting_structure": "a calculated one from the Open Quantum Materials Database"}, "values": {"filled_shells": {"Hf 5d": {"electrons_per_atom": 3.0, "centre_eV": -3.72, "lower_mark_eV": null, "upper_mark_eV": -0.7}, "Sn 5s": {"electrons_per_atom": 1.4, "centre_eV": -7.81, "lower_mark_eV": -10.2, "upper_mark_eV": -3.7}, "Sn 5p": {"electrons_per_atom": 2.7, "centre_eV": -3.33, "lower_mark_eV": -7.4, "upper_mark_eV": -1.4}, "C 2p": {"electrons_per_atom": 3.3, "centre_eV": -3.99, "lower_mark_eV": -5.7, "upper_mark_eV": -3.0}, "S 3p": {"electrons_per_atom": 4.6, "centre_eV": -5.66, "lower_mark_eV": -7.4, "upper_mark_eV": -3.5}}, "states_at_the_fermi_level_per_eV_per_atom": 0.33, "mean_states_per_eV_per_atom_in_ranges_from_the_fermi_level": {"−1.5 to 0 eV": 0.26, "−0.3 to 0 eV": 0.3, "0 to 0.3 eV": 0.26, "0 to 1.5 eV": 0.36}, "shares_at_the_fermi_level_percent": {"Hf 5d": 72, "Sn 5p": 13, "C 2p": 5, "Sn 5s": 2, "S 3p": 2, "the rest": 6}, "states_at_the_fermi_level_per_eV_per_atom_of_its_element": {"Hf 5d": 0.48, "Sn 5s": 0.052, "Sn 5p": 0.36, "C 2p": 0.07, "S 3p": 0.043}}, "ground_state": {"method": "r²SCAN", "program": "our DFT code", "energy_above_hull_meV_per_atom": 0, "magnetic_order": "none"}, "notes_on_the_results": {"notes": ["Part of Hf 5d lies far down, among the s bands, which pull its lower mark down to −9.6 eV, so that isn't given as a value.", "Within 1.5 eV of the Fermi level the density of states, per eV and atom and averaged over about 0.1 eV, is highest (0.50) at the upper end of that range. Within 1.5 eV of the Fermi level it is lowest (0.16) at −0.35 eV."]}, "run_times": {"this_property": ["Our DFT code, r²SCAN single point with density of states (8 atoms, 432 k-points, 2,645-point k-mesh for the density of states): 70 s on 4 vCPUs (AMD EPYC)."]}}